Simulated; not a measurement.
{"formula": "Ba2AuZn3", "space_group": "Fmmm", "property": "Mössbauer parameters", "of": {"nucleus": "197Au"}, "method": {"name": "r²SCAN", "program": "dft", "known_error": "Those of linear gold(I) were 11 to 38% too small, and those of square-planar gold(III) up to 1.9 mm/s off, most of all where the measured one is near zero."}, "notes": ["Spin–orbit coupling is left out, which can move the gradients at and beside Au. In our tests it moved some heavy elements' by next to nothing, and Bi's in Bi₂Se₃ by over half.", "The line was fitted to shifts from −1.47 to +2.45 mm/s, so one outside that range may be further off."], "values": {"sites": {"Au": {"isomer_shift_mm_per_s": null, "quadrupole_splitting_mm_per_s": 3.18, "Vzz_1e21_V_per_m2": 30.0, "asymmetry": 0.09, "Vzz_axis": "along a"}}}, "structure": {"cell": {"a": 9.131, "b": 9.217, "c": 15.984}, "sites": [["Ba", "8f", 0.25, 0.25, 0.25], ["Ba", "8g", 0.2432, 0, 0], ["Au", "8i", 0, 0, 0.1674], ["Zn", "8i", 0, 0, 0.3349], ["Zn", "16m", 0, 0.2472, 0.4173]], "relaxed_in": "r²SCAN", "starting_structure": "a calculated one from the Alexandria database"}, "ground_state": {"method": "r²SCAN", "program": "dft", "energy_above_hull_meV_per_atom": 33, "magnetic_order": "none"}, "notes_on_the_results": {"notes": ["The parameters are for atoms at rest. Velocities are for the γ ray of 77.3 keV. The splitting has the sign of eQVzz, for the ground level's tabulated quadrupole moment Q of +547 mb (Stone, IAEA, INDC(NDS)-0833, 2021).", "At Au the isomer shift comes out as +5.84 mm/s.", "By Löwdin's projections in the DFT code, Au's d orbitals hold 9.74 electrons, and dxy + dx²−y² − (dxz + dyz)/2 − dz² is −0.01, with z along the axis of Vzz. These counts move charge from anions to cations, so they compare only between sites with like neighbours, and to about 0.03 electron. A positive imbalance makes Vzz more positive, but uneven p orbitals, which aren't counted, often outweigh it.", "The isomer shift is against a source in Pt, from the density at the nucleus by a straight line that is fitted to the measured shifts of 12 sites. It misses those by nearly a fifth of their range, so the shift isn't given as a value."]}, "run_times": {"this_property": ["r²SCAN single point with electric field gradients (12 atoms, 576 k-points): 43 s on 4 vCPUs (Intel Xeon).", "r²SCAN single point with electric field gradients on a coarser k-mesh as a check (12 atoms, 256 k-points): 42 s on 4 vCPUs (Intel Xeon).", "r²SCAN single point (12 atoms, 256 k-points): 19 s on 16 vCPUs (AMD EPYC).", "Together these used 11 vCPU-minutes."]}}